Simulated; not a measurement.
{"formula": "CdGaPS", "space_group": "R3m", "property": "point defect", "of": {"defect": "P on S's site"}, "method": {"name": "DD-RSH-CAM supercell at one k-point, with the atoms held where r²SCAN left them after a search in PBEsol, and corrected for its size", "program": "VASP 6.6.1, with our DFT code for the band gap and the permittivities, and pydefect 0.10.1 for the correction"}, "notes": ["Charges from +1 to −1 were calculated, in a supercell of 48 atoms whose images lie 10.6 Å apart. There, at one mean-value k-point, away from Γ, VASP relaxed eleven defect structures with PBEsol, and then, with r²SCAN, the best at each charge that the defect held. A relaxation stops, often at its first step in the second functional, once it is predicted to gain under 4 meV more in the first or 8 meV in the second, and that gain is counted. One that runs out of steps may have up to 50 meV left. The size correction (after Kumagai and Oba) uses a static permittivity of 10.5 to 10.6 by axis.", "VASP then ran DD-RSH-CAM on four of the defect's structures and on the perfect cell, with the atoms held. Those are the states that were stable in r²SCAN or might become so, and the hybrid hasn't tested any other charge. The valence-band top is the perfect cell's highest level, moved by r²SCAN's step from its k-point to the true top, and the gap of 2.4 eV is DD-RSH-CAM's by our DFT code. DD-RSH-CAM's share of exact exchange falls from 100% at short range to 13% at long range, which is the inverse of the crystal's electronic permittivity, and is half way between at 0.4 Å.", "Only the nearest neighbours are listed, so longer bonds may be left out.", "The remaining notes are on the crystal's structure and ground state.", "The gap in r²SCAN is typically 20 to 30% too narrow, by our tests."], "caution": "Some of these results are doubtful; see the notes after them.", "structure": {"cell": {"a": 3.949, "c": 19.997}, "sites": [["Cd", "3a", 0, 0, 0], ["Ga", "3a", 0, 0, 0.4949], ["P", "3a", 0, 0, 0.1261], ["S", "3a", 0, 0, 0.6112]], "relaxed_in": "r²SCAN", "starting_structure": "a calculated one, made by putting other elements into a structure from the Materials Project or the Crystallography Open Database and relaxing it with the learned potential PET-OMat"}, "values": {"host_band_gap_eV": 2.37, "stable_charges": [1, 0, -1], "further_charges_may_be_stable": true, "transition_levels": [{"charges": "+1/0", "above_valence_band_eV": 0.23, "below_conduction_band_eV": 2.14}, {"charges": "0/-1", "above_valence_band_eV": 0.69, "below_conduction_band_eV": 1.68}]}, "ground_state": {"method": "r²SCAN", "program": "our DFT code", "energy_above_hull_meV_per_atom": 39, "magnetic_order": "none"}, "notes_on_the_results": {"notes": ["As the Fermi level rises through the gap, the defect's charge goes from +1 to 0, then −1. (+1/0) lies 0.23 eV above the valence-band top and 2.14 eV below the conduction-band bottom. (0/−1) lies 0.69 eV above the valence-band top and 1.68 eV below the conduction-band bottom.", "Counting from the valence-band top, the study from r²SCAN's energies, in HSE06's gap of 2.1 eV, has (0/−1) at 0.62 eV. That puts (0/−1) 1.51 eV below HSE06's conduction-band bottom. That study's energy at a charge of 0 isn't plain r²SCAN's, whose self-interaction tends to spread a carrier. The trapped hole's energy is taken from its orbital, as calculated in the same structure without that carrier.", "At a charge of −1, it has 1 Ga at 2.28 Å and 3 Cd at 2.46 Å, where S had 1 Ga at 2.33 Å and 3 Cd at 2.54 Å. At a charge of 0, with one unpaired electron and 48% of the atoms' spin on one P, it has 1 Ga at 2.31 Å and 3 Cd at 2.49 to 2.58 Å, where S had 1 Ga at 2.33 Å and 3 Cd at 2.54 Å. At a charge of +1, it has 1 S at 2.23 Å, 1 Ga at 2.38 Å and 2 Cd at 2.54 to 2.62 Å, where S had 1 Ga at 2.33 Å and 3 Cd at 2.54 Å (of which 1 Cd is now 2.95 Å away), and lies 0.8 Å off the site, and one S atom has moved 1.0 Å towards the defect's site.", "With self-interaction taken out, the study in r²SCAN traps a hole 0.62 eV from the valence-band top, at a charge of 0. Methods can differ by half an eV or more on such a carrier, even on one structure.", "No starting structure put a second hole into the first one's distortion, so a state with two may lie lower than any here, which would deepen its level or add one."], "on_the_method": {"known_error": "This sort of defect wasn't checked systematically, but donors' levels deeper than 0.1 eV were 0.4 eV from measured ones on average, and anion vacancies' 0.2 eV."}}, "run_times": {"this_property": ["Our DFT code, r²SCAN DFPT permittivity and Born charges with their ground state (4 atoms, 196 k-points, 784-point k-mesh for the density and further k-points of its own for the field's response): 74 s on 4 vCPUs (AMD EPYC).", "Our DFT code, RPA@r²SCAN dielectric matrix at one q-point with its ground state (4 atoms, 4 k-points, 808 empty bands, 150 eV screening cutoff): 9 s on 4 vCPUs (AMD EPYC).", "Our DFT code, DD-RSH-CAM single point (4 atoms, 108 k-points): 15 s on 16 vCPUs (AMD EPYC).", "Our DFT code, r²SCAN single point (4 atoms, 108 k-points): 5 s on 4 vCPUs (AMD EPYC).", "Our DFT code, HSE06 single point (4 atoms, 108 k-points): 11 s on 16 vCPUs (AMD EPYC).", "Our DFT code, r²SCAN single point with band energies (4 atoms, 256 k-points, bands at 4 k-points): 8 s on 4 vCPUs (AMD EPYC).", "Our DFT code, r²SCAN DFPT Γ-point phonons, permittivity and Born charges with their ground state (4 atoms, 196 k-points, 784-point k-mesh for the density and further k-points of its own for the field's response): 95 s on 4 vCPUs (AMD EPYC).", "pydefect, finite-size charge corrections, 19 runs: 2 to 3 s each on 4 vCPUs, summing to 43 s.", "Its runs, timed or not, include those on the perfect crystal, and the semilocal search for the defect's structures."]}}